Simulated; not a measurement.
{"formula": "Cu2S", "space_group": "R-3m", "property": "orbital make-up of the electronic states", "method": {"name": "r²SCAN, with Löwdin's projections of the states", "program": "our DFT code", "known_error": "In our tests on 61 crystals, our DFT code and VASP agreed within 0.05 eV on a centre and 1 point on a share nine times in ten, but another choice of orbitals often changes a share by 10 to 60% of itself, and typically moves a centre by 0.1 eV, or by 0.3 for an early metal's d and 0.7 for a metal's p."}, "notes": ["Our DFT code projects the states on free atoms' orbitals, made orthogonal by Löwdin's method, and our own script averages over energy, so counts and shares are approximate.", "A shell's centre is the mean energy of the middle 80% of its filled states, over all its element's atoms, and its marks are the means around their 10% and 90% points. Its count includes its share of the bonds, so a formally empty shell has one too.", "Energies are from the valence-band top, and states are counted down to −12 eV, or −17 for S 3p. A shell may have gaps between its marks, so its centre is a mean and needn't be a level. Weight in a distant band can pull a mark far out, and the centre too.", "The shares of the highest filled and the lowest empty state are means over any states that are degenerate with them. Those within 0.3 eV can differ, since a flatter band nearby can outweigh that state.", "The remaining notes are on the crystal's structure and ground state.", "r²SCAN puts Cu's and Ag's filled d levels too high, so such a compound's gap is typically 0.6 to 1.1 eV too narrow, and can close."], "caution": "Some of these results are doubtful; see the notes after them.", "structure": {"cell": {"a": 7.014, "c": 8.463}, "sites": [["Cu", "3a", 0, 0, 0], ["Cu", "9d", 0.5, 0, 0.5], ["S", "6c", 0, 0, 0.2618]], "relaxed_in": "r²SCAN", "starting_structure": "a calculated one from the Alexandria database"}, "values": {"filled_shells": {"Cu 3d": {"electrons_per_atom": 9.7, "centre_eV": -2.11, "lower_mark_eV": -3.9, "upper_mark_eV": -1.1}, "S 3p": {"electrons_per_atom": 4.8, "centre_eV": -3.89, "lower_mark_eV": -5.7, "upper_mark_eV": -0.9}}, "shares_within_0.3_eV_of_the_valence_band_top_percent": {"Cu 3d": 64, "S 3p": 25, "the rest": 11}, "shares_within_0.3_eV_of_the_conduction_band_bottom_percent": {"S 3p": 3, "Cu 3d": 2, "the rest": 94}, "shares_of_the_highest_filled_state_percent": {"Cu 3d": 66, "S 3p": 23, "the rest": 11}, "shares_of_the_lowest_empty_state_percent": {"S 3p": 2, "the rest": 98}}, "ground_state": {"method": "r²SCAN", "program": "our DFT code", "energy_above_hull_meV_per_atom": 76, "magnetic_order": "none"}, "notes_on_the_results": {"notes": ["The rest of the states lies in shells that aren't named, such as most elements' outer s, or in no orbital, as between the atoms. At the conduction-band bottom it is so large that the named shells are a poor description. Most metals' empty p shells aren't projected on, so their neighbours' counts and shares take in part of that weight.", "The remaining notes are on the crystal's structure and ground state.", "The crystal's relaxation began in space group C2/m with 6 atoms in the primitive cell, and ended within 0.03 Å of the higher symmetry of space group R-3m.", "Another structure of this formula, one from the Materials Project in space group P2_1/c, lies 57 meV per atom below the crystal.", "Another structure of this formula, one from the Materials Project in space group P4_32_12, lies 52 meV per atom below the crystal."]}, "run_times": {"this_property": ["Our DFT code, r²SCAN single point with density of states (6 atoms, 5×5×5 k-mesh, 11×11×11 k-mesh for the density of states): 22 s on 16 vCPUs (Intel Xeon)."]}}